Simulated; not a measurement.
{"formula": "Ag4Al", "space_group": "I4/m", "property": "optical response and colour of a metal", "method": {"name": "r²SCAN", "program": "dft", "known_error": "In our tests on 21 metals, its reflectance near 633 nm missed the measured one by 4 percentage points in the median, but by 19 to 28 in copper, TiN and AuAl₂, and in an earlier test by 38 in VN."}, "notes": ["The spectrum is that of independent particles, without local fields or spin–orbit coupling. The free electrons' damping isn't calculated, but taken as 0.1 eV. The transitions between bands are smeared by 0.1 eV, and their lifetimes, which would smooth peaks and dips, are left out.", "A reflectance is a flat surface's at normal incidence, and the colour is that of its mirror reflection in daylight. They and ε are means over polarisations. The film is free-standing and has that mean ε, and the sunlight is AM1.5G. The sphere is far smaller than the wavelength, and a value for a range is a mean over photon energy.", "r²SCAN puts the filled d bands of Ag too high, so any transitions from them begin too low, in a true metal by some tenths of an eV.", "The lowest plasmon is taken as the first energy at which ε₁ rises through zero with an ε₂ under 2, or under 5 if that zero is sharp."], "values": {"unscreened_plasma_energy_of_free_electrons_eV": 8.46, "least_unscreened_plasma_energy_over_polarisations_eV": 8.39, "polarisation_of_plasmon_and_onset": "none, as they are those of the mean ε", "lowest_plasmon_eV": null, "interband_onset_eV": null, "reflectance_percent": {"450 nm": 58, "550 nm": 72, "633 nm": 89, "650 nm": 91}, "permittivity_at_633_nm": {"ε1": -15, "ε2": 3.5}, "interband_ε2": {"0.5 eV": 62, "0.75 eV": 35, "1 eV": 12, "1.25 eV": 6.0, "1.5 eV": 3.6, "2 eV": 2.7, "3 eV": 6.8, "5 eV": 3.5}, "plasmonic_quality_−ε1/ε2_at_633_nm": 4.1, "colour_CIELAB": {"L*": 89, "a*": 8, "b*": 13, "C*": 15}, "sunlight_absorbed_by_an_opaque_piece_percent": 16, "daylight_through_a_10_nm_film_percent": 49, "width_of_hyperbolic_range_eV": 0.0, "absorption_of_a_small_sphere_in_water_um2_per_um3": {"400 to 700 nm": 27, "700 to 1350 nm": 0.87}, "mean_interband_ε2_from_800_to_2500_nm": 21}, "structure": {"cell": {"a": 6.389, "c": 4.11}, "sites": [["Ag", "8h", 0.2016, 0.3944, 0], ["Al", "2a", 0, 0, 0]], "relaxed_in": "r²SCAN", "starting_structure": "a calculated one from the Alexandria database"}, "ground_state": {"method": "r²SCAN", "program": "dft", "energy_above_hull_meV_per_atom": 36, "magnetic_order": "none"}, "notes_on_the_results": {"notes": ["The free electrons' plasma energy is 8.46 eV (8.4 across c and 8.6 along c). The mean ε₁ first rises through zero at 7.26 eV, but with an ε₂ of 2.5 that is too damped to count as a plasmon. With such a loss a zero counts only if its width is under a fifth of its energy, and this one's width is more than that energy. The mean ε has no plasmon up to 22 eV.", "Up to 8 eV, the mean ε₂ of the transitions between bands has a local peak of 7.1 at 2.8 eV. It is already over 1 at 0.3 eV, the lowest energy that is looked at, so no onset is given.", "The absorption of a small sphere of it in water has no strong, clear peak between 0.5 and 5 eV, but rises to 121 μm² per μm³ by 5 eV. The sphere's plasmon needs ε₁ near −3.5 and a small ε₂.", "From 6.99 eV to 7.35 eV, ε₁ is negative for one polarisation and positive for another. But to count as hyperbolic it has to be larger in size than ε₂ in both, and no such range is 0.05 eV wide. Within that stretch it comes nearest at 7.29 eV, where ε is 0.06 + 2.5i across c and −0.06 + 2.5i along c.", "The remaining notes are on the crystal's structure and ground state.", "The crystal lies 36 meV per atom above another structure of this formula, one built by analogy with a form of Au₄Al, in space group P2_13."]}, "run_times": {"this_property": ["r²SCAN single point with independent-particle optics (5 atoms, 768 k-points, 384-point k-mesh for the optics, 67 bands, k·p interpolation between the k-points): 71 s on 4 vCPUs (Intel Xeon)."]}}